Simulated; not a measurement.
{"film": "CuAl2", "face": "θ-CuAl₂(001)", "precursor": "[Cu(Me-amd)]2", "co_reactants": ["AlI3", "H2"], "abbreviations": {"HMe-amd": "N,N'-dimethylacetamidine, C4H10N2", "Me-amd": "N,N'-dimethylacetamidinate, C4H9N2"}, "about": "A calculated cycle of thermal atomic layer deposition (ALD), in growth on one face of the film itself, so it says nothing of nucleation on another material. Its values are calculated, and use a measurement only where they say so. The precursor and the process may never have been tried, and volatility wasn't calculated. * marks an adsorbed species, (g) a gas and (s) a solid. Formulas show which atoms are joined, and no multiple bonds.", "caveat": "In rev-vdW-DF2's tests of this slab with Cl, CO and an adatom, a finer k-mesh than the energies' moved an energy of adsorption by up to 0.07 eV (5.8%), a wider cell (where the site was the same) by 0.02 eV (1.8%), and more held layers by 0.10 eV (8.0%), where the percentages are of those energies' mean size. The film is taken to be this form of the crystal, though it may grow in another, or be amorphous.", "series": ["Thermal ALD on θ-CuAl₂(001) with AlI3 and then H2, in which the metal's precursor changes", "Thermal ALD on θ-CuAl₂(001) from [Cu(Me-amd)]2, in which the co-reactant changes", "Thermal ALD from [Cu(Me-amd)]2 and AlI3 and then H2, in which the film or its face changes"], "conditions": "[Cu(Me-amd)]2 at 10 Pa for 2 s, then AlI3 at 100 Pa for 10 s, then H2 at 100 Pa for 10 s, each followed by 5 s in vacuum. Single Cu(Me-amd) units are in equilibrium with larger molecules, which are taken to land as such units with no barrier. Single AlI3 units are in equilibrium with larger molecules, which are taken to land as such units with no barrier.", "method": {"slab": "The slab was cut from the crystal at rev-vdW-DF2's lattice (a = 6.044, c = 4.870 Å), and is 7.1 Å thick, with its lowest 55% of atoms held and Al outermost. In rev-vdW-DF2 it had the lowest surface energy of 29 endings of 9 low-index faces that aren't polar, each in its smallest cell, at chemical potentials midway between those of the film's equilibria with its two neighbouring solids.", "dft": "Plane-wave PAW DFT in our DFT code. Each adsorbed fragment and each step was calculated alone on a slab about 11 to 14 Å wide. Learned potentials proposed poses and paths, and rev-vdW-DF2 gave the structures and the adsorbates' harmonic vibrations. r²SCAN+rVV10, optB88-vdW and RPBE are single points on those. optB88-vdW is close kin to rev-vdW-DF2, so their agreement shows little. RPBE has no dispersion, and can leave a molecule unbound on those structures, which acts as a false barrier to its landing, so its kinetics means little for bulky precursors.", "network": "The steps were listed by rule: the loss of each ligand, the scissions of small fragments, chosen transfers of H and of ligands, and the ways to volatile products. A step outside that list may be faster. A metal complex or silane that any of our cycles doses is taken only in the pose in which it lands, even where a step makes it on the face. Some have a form that is lower by 0.2 to about 2 eV, so such a step can be far too slow. A larger ligand breaks down only by the one or two routes that a rough search with the learned potential PET-MAD found easiest, and takes H in one order. That choice matters: for one Ru precursor, adding other cycles' carbon fragments cut the growth 7 to 600 times, and the precursor's own deposition thousands of times. The co-reactant by itself runs on all this cycle's steps, which depend on the precursor's ligands, so its own deposit, and whether growth counts as self-limited, can differ greatly between cycles on one face.", "rates": "Harmonic transition-state theory, on the adsorbates' own modes less a saddle's lowest, with those under 50 cm⁻¹ raised to that, and ideal gases with their full entropy. There's no tunnelling, and equivalent paths count once. Diffusion and a molecule's landing in its adsorbed state are assumed to have no barrier. An atom joins or leaves a solid, with no barrier, as a bare adatom. On a flat face a lone one usually lies well above the solid, so the last ligand may leave more easily at a real step or island. A metal atom can also do so with one of the face's O, as at a kink, and in a further run with one halogen. Either can give etching, which may or may not be real. Where DFT's layers of a compound film's own elements, or of Al or Zn, gather into islands, atoms also pass straight between those and the solids, which can speed etching as well as growth, though a step's values are a lone adatom's. Other atoms first have to leave theirs.", "simulation": "Our own mean-field rate equations, with 15 sites a nm² and nothing fitted to measurements, ran from the clean face for up to 100 cycles. Residues can go on building up for thousands, so even a growth that isn't marked as still changing may later fall, or stop. By-products never return, one with a metal, Si or B but no C or H leaves no faster than its vapour pressure in that functional allows (where it isn't also a reactant, and the calculated solids and 100 Pa of O2 can make it up; RPBE's is often many powers of ten above the others', and can give false etching), and the face keeps its structure. In a cycle, residues stay on top and block the face, and a solid that their chemical potentials favour is only noted. The precursor was also run by itself, on the steps that all its cycles on this face share, and once more with its metal's carbides, nitrides, oxides and phosphides free to grow and one atomic layer of the film within reach. Any carbon of its own can also become graphite, with no barrier, in a third such run, and in no other. In those three its own O, and its N except on a nitride, are crowded as its other fragments are. No other solid has a surface of its own, so the model can miss the growth of an oxide that ends a real window. The cycles ended sooner only where they repeated exactly, or were very slow to integrate. Any others are marked as still changing if their deposit varied by over 5% plus 0.005 atoms a nm² in the last 30, unless they swing. A swing's mean can depend on the time steps. The metal and each calculated compound of the film's two elements can grow, with no barrier to nucleation or to mixing, though a bare metal atom reaches a compound only through its pure solid, and one atomic layer of the earlier film can react in each cycle, or in the whole of a reactant's run by itself. Many windows rest on that depth. Bare foreign adatoms that are under 1e-20 a site name no solid, unless the face also holds islands of them, or bare carbon chains.", "crowding": "A fragment's binding weakens as in DFT's layers of it, or of one with the same two or more atoms other than H, and steeply beyond the densest, which a small cell can make too sharp for a large ligand. Any other, and NH3, is raised by the layer's spreading pressure times its van der Waals footprint, and if it's volatile by at most its binding. Any attraction in DFT's layers is left out, unless single atoms gather into islands. A gas with a calculated vapour pressure counts as volatile above 1e-4 Pa, a sharp switch that can itself start or stop the growth. Only this cycle's own layers lend their curves, so another cycle on this face may crowd the same fragment differently. A molecule that may lie on top of the layer takes almost no room, so one that evaporates slowly can pile up past a layer. A metal complex's saddle is raised as its reactants are, and any other by the mean of its two sides. There are no hydrogen bonds between unlike species, so NH3 and H2O are hindered too much. In 5678 of our rev-vdW-DF2 calculations of a fragment or a saddle in a layer of another, made after this rule was chosen, the mean rise was 0.52 eV, and 0.80 eV by this rule, whose mean error was 0.50 eV (77% of the rises' mean size). 40% of those layers were of O, CO, Cl or F, and 75% on pure metals. A full layer can jam, since a step's products need their whole size in it, which can give a false lack of growth. Growth can be very sensitive to those sizes: making one residue 7% smaller cut one cycle's a hundredfold, and giving fragments that differ only in H their own sizes, in place of one, moved some onsets by over 200 K, in several functionals alike. The model also assumes that H crowds only H, that bare metal atoms crowd only each other, that a co-reactant's own O, N, halogen, Si, B, Al or Zn species crowd only each other (but for O beside a halide or oxide precursor), and that all the rest crowd each other. In DFT's layers those groups do crowd each other. The assumption stands in for a real layer's defects and for reactions on top of it, so the groups' amounts can add up to more than a real face holds. One further run has a single group. Where a layer was calculated in two cells, and its lone fragment binds more strongly in the wider one than in the narrower, that gain is left out, as is any smaller repulsion."}, "checks_against_measurements": ["This model missed our pass mark against published processes (70% of each outcome right, and temperatures within 50 K, better than guessing their median and 75% in order). So did an earlier version, whose cases guided its changes. It ran at its own doses, on flat faces, and is fitted to no case, but wasn't built blind to any. Growth counted, self-limited or not, at any temperature that the paper tried, unless one foreign solid stayed favoured. The figures are rev-vdW-DF2's. Its new cases are too few for a pass. Of 6 processes that grew the metal, it grew it in 3, but all of those are just old cases with one more dose. In 6 that grew an oxide or a nitride, it grew no metal, but nothing else either. For 7 precursors, its temperatures of decomposition were a mean 219 K from the published ones (42% of the absolute temperature; +162 K with its sign), or 120 K (23%; +40 K) if their carbon can become graphite, against 85 K for guessing their median. Many of the published ones are only upper bounds, and one is disputed. On the old cases, which are no test of the changes, it grew the metal in 19 of the 24 that did (RPBE in 4, and rev-vdW-DF2 in 2 if every adsorbate crowds every other), and wrongly in 3 of the 11 that didn't. It was off by 78 K (16%; +58 K) in 18 lowest reported temperatures of growth, against 47 K for guessing, and by 267 K (50%; +255 K) in 8 of decomposition, or 126 K (24%; +37 K) with graphite, against 86 K. Temperatures outside 50 to 650 °C count as those ends, and without graphite 9 of the 15 precursors didn't decompose below 650 °C. Most of the processes that grew the metal burn the ligands of Ru, Rh or Ir, and none confirms the model's growth from a chloride, or of a silicide or an aluminide.", "Against the tabulated enthalpies of 26 whole reactions of 12 precursors (halides, carbonyls and RuO₄), for each molecule of precursor, the mean absolute error was 1.57 eV (47% of the mean size) in rev-vdW-DF2, 1.59 (47%) in r²SCAN+rVV10, 1.94 (57%) in optB88-vdW and 1.76 (52%) in RPBE. Every one was too far uphill in every method, so the methods' spread doesn't show this error. VASP repeated three of them in all but RPBE, and was a further 0.05 to 0.36 eV uphill (2% to 13% of the error). In rev-vdW-DF2, 93 differences between them of over 0.3 eV (5.1 on average) were 15% off, and 95% had the right sign. So rev-vdW-DF2 missed our pass mark (0.5 eV and 15%). For 3 that burn two precursors' ligands, the mean absolute error was 5.53 eV (8.9% of the mean size) in rev-vdW-DF2, 4.46 (7.1%) in r²SCAN+rVV10, 5.67 (9.1%) in optB88-vdW and 4.88 (7.8%) in RPBE. So rev-vdW-DF2 missed our pass mark (the same).", "Against 15 barriers of small molecules on Ru, Rh, Ir and NiAl, derived from measurements (three are those of functionals that match molecular beams, one of them RPBE), the mean absolute error was 0.41 eV (46% of the mean size) in rev-vdW-DF2, 0.50 (55%) in r²SCAN+rVV10, 0.35 (39%) in optB88-vdW and 0.16 (18%) in RPBE. On average rev-vdW-DF2 put the 7 from the gas 0.56 eV (77%) too low, the 5 splittings on the surface 0.29 eV (31%) too low and the 3 recombinations 0.28 eV (22%) too high. In rev-vdW-DF2, 29 differences between them of over 0.2 eV (0.87 on average) were 58% off, and 86% had the right sign. So rev-vdW-DF2 missed our pass mark (0.2 eV and 25%, with differences under 50% off and 85% right in sign). RPBE met it. Trends between faces are barely tested. No measured case had a halogen, a precursor or a large ligand, or was on Mo or a silicide.", "Against 9 binding energies of H, O and small molecules on Ru, Rh and Ir, derived from measurements, the mean absolute error was 0.33 eV (29% of the mean size) in rev-vdW-DF2, 0.49 (43%) in r²SCAN+rVV10, 0.33 (29%) in optB88-vdW and 0.29 (25%) in RPBE. In rev-vdW-DF2, all of them were too strong. RPBE's error is mostly that of NH₃ and two alkanes, which it binds too weakly or not at all. In rev-vdW-DF2, 7 differences between them of over 0.2 eV (0.61 on average) were 25% off, and 100% had the right sign. So rev-vdW-DF2 missed our pass mark (0.2 eV and 25%, with differences under 50% off and 85% right in sign). Trends between faces are barely tested. No measured case had a halogen, a precursor or a large ligand, or was on Mo or a compound."], "this_network": {"fragments": 64, "steps": {"with a saddle": 93, "with no saddle on their lowest proposed path": 2, "with an estimated top": 2, "dropped, since a fragment of theirs falls apart by itself": 1, "left out for want of a value": 1}, "layers": 15, "left_out": ["AlI* + H* → Al* + HI*"]}, "how_steps_are_given": "Each functional's list is the reaction energy and the barrier (electronic, in eV), and log10 of the rate constant per second at 200, 300 and 400 °C. All are for the bare face, and count from reactants that lie apart, so crowding changes them. A rate is the constant times each reactant's coverage, and a landing's is for one site at its dose's pressure. The bonds and the prefactor are rev-vdW-DF2's, and the prefactor goes with the electronic barrier at 300 °C. The lists of fastest steps rank only scissions, chosen transfers and desorption, and not additions or most other reverse steps, which may be faster.", "cycle": {"simulation": "rev-vdW-DF2's at 400 °C", "outcome": "no growth of CuAl2", "route": "A closed route for one unit of film, which doesn't run at any useful rate. It's pieced together from the commonest steps in any of that simulation's cycles, with a preference for taking up a co-reactant and for ordinary by-products.", "net": {"reaction": "1/2 [Cu(Me-amd)]2(g) + 7/6 [AlI3]2(g) + 7/2 H2(g) → CuAl2(s) + 1/3 AlH2(Me-amd)(g) + 2/3 CH3CHNCH3(g) + 2/3 HCN(g) + 7 HI(g)", "electronic energy, and free energy at 200, 300 and 400 °C with each gas at 1 bar, in eV": {"rev-vdW-DF2": [7.59, 4.48, 3.92, 3.37], "r²SCAN+rVV10": [8.03, 4.93, 4.37, 3.82], "optB88-vdW": [8.1, 4.99, 4.43, 3.88], "RPBE": [6.84, 3.74, 3.18, 2.63]}, "agreement": "The functionals agree on the sign at 300 °C, where they differ by up to 1.25 eV, or 31% of its mean size.", "by_other_methods": {"about": "Enthalpy at 298 K, partly from measurement. The gases and the solid's free atoms are in each method, in Gaussians, with rev-vdW-DF2's vibrations. The atoms condense by their elements' measured enthalpies of sublimation (CRC Handbook, 2000), and a compound forms from its elements in rev-vdW-DF2. It has no spin–orbit coupling, whose lowering of a heavy atom would put deposition further downhill. No rate or simulation uses it. Against the tabulated enthalpies of 12 reductions of gaseous halides and oxides by H₂, the mean absolute error was 0.46 eV (20% of the mean size) in ωB97M-V, 0.55 (23%) in ωB97M(2) and 0.35 (15%) in CCSD(T). So ωB97M-V missed our pass mark (0.5 eV and 15%). On the 26 reactions by which the slabs' methods were checked, the mean absolute error was 0.72 eV (21% of the mean size) in ωB97M-V, 0.85 (25%) in ωB97M(2) and 0.32 (9.4%) in CCSD(T). On the 3 that burn ligands, the mean absolute error was 1.68 eV (2.7% of the mean size) in ωB97M-V, 1.68 (2.7%) in ωB97M(2) and 0.32 (2.1%) in CCSD(T) (on the 1 that gave a value). No scored case had Rh or Ir.", "enthalpy_at_25_°C_eV": {"CCSD(T)": 7.99, "ωB97M-V": 7.59, "ωB97M(2)": 8.05}}}, "doses": [{"dose": "[Cu(Me-amd)]2", "sum": "1/6 CuAl2(s) + 1/2 [Cu(Me-amd)]2(g) → 7/6 Cu(s) + 1/3 AlH2(Me-amd)(g) + 2/3 CH3CHNCH3(g) + 2/3 HCN(g)", "steps": [{"step": "[Cu(Me-amd)]2(g) → 2 Cu(Me-amd)*", "times": "1/2", "rev-vdW-DF2": [-4.31, 0.0, 3.7, 3.6, 3.6], "r²SCAN+rVV10": [-4.68, 0.0, 3.7, 3.6, 3.6], "optB88-vdW": [-4.41, 0.0, 3.7, 3.6, 3.6], "RPBE": [-2.91, 0.0, 3.7, 3.6, 3.6]}, {"step": "Cu(Me-amd)* → Cu* + Me-amd*", "rev-vdW-DF2": [-0.3, 0.27, 9.5, 10.0, 10.3], "r²SCAN+rVV10": [-0.39, 0.35, 8.6, 9.2, 9.7], "optB88-vdW": [-0.37, 0.21, 10.0, 10.4, 10.7], "RPBE": [-0.16, 0.42, 7.8, 8.6, 9.1], "bonds_at_the_saddle": "Cu–N 2.89 Å", "log10_prefactor": 12.3}, {"step": "Me-amd* → CH3CNCH3* + CH3N*", "times": "2/3", "rev-vdW-DF2": [-0.58, 0.47, 8.4, 9.1, 9.7], "r²SCAN+rVV10": [-0.67, 0.5, 8.1, 8.9, 9.4], "optB88-vdW": [-0.68, 0.36, 9.5, 10.1, 10.4], "RPBE": [-0.42, 0.72, 5.7, 6.9, 7.8], "bonds_at_the_saddle": "C–N 2.03 Å", "log10_prefactor": 13.2}, {"step": "CH3N* → CH2N* + H*", "times": "2/3", "rev-vdW-DF2": [0.79, 1.35, -0.3, 2.0, 3.6], "r²SCAN+rVV10": [0.89, 1.41, -1.0, 1.4, 3.1], "optB88-vdW": [0.72, 1.32, 0.0, 2.3, 3.8], "RPBE": [0.84, 1.39, -0.7, 1.6, 3.3], "bonds_at_the_saddle": "C–H 2.48 Å", "log10_prefactor": 13.8}, {"step": "CH2N* → HCN* + H*", "times": "2/3", "rev-vdW-DF2": [0.9, 1.29, 1.1, 3.3, 4.8], "r²SCAN+rVV10": [1.16, 1.4, -0.1, 2.3, 3.9], "optB88-vdW": [0.76, 1.21, 2.0, 4.0, 5.4], "RPBE": [0.92, 1.33, 0.7, 2.9, 4.5], "bonds_at_the_saddle": "C–H 1.96 Å", "log10_prefactor": 14.6}, {"step": "CH3CNCH3* + H* → CH3CHNCH3*", "times": "2/3", "rev-vdW-DF2": [-0.78, 0.35, 8.8, 9.5, 10.0], "r²SCAN+rVV10": [-0.98, 0.23, 10.1, 10.5, 10.9], "optB88-vdW": [-0.71, 0.4, 8.3, 9.1, 9.6], "RPBE": [-0.7, 0.33, 9.1, 9.7, 10.1], "bonds_at_the_saddle": "C–H 1.58 Å", "log10_prefactor": 12.6}, {"step": "CH3CHNCH3* → CH3CHNCH3(g)", "times": "2/3", "rev-vdW-DF2": [2.16, 2.16, -3.9, -0.1, 2.6], "r²SCAN+rVV10": [2.42, 2.42, -6.7, -2.3, 0.7], "optB88-vdW": [2.24, 2.24, -4.8, -0.8, 2.0], "RPBE": [1.15, 1.15, 6.8, 8.8, 10.2], "log10_prefactor": 18.9}, {"step": "HCN* → HCN(g)", "times": "2/3", "rev-vdW-DF2": [1.7, 1.7, -0.6, 2.5, 4.6], "r²SCAN+rVV10": [1.72, 1.72, -0.8, 2.4, 4.5], "optB88-vdW": [1.85, 1.85, -2.2, 1.2, 3.5], "RPBE": [1.1, 1.1, 5.8, 7.8, 9.2], "log10_prefactor": 17.5}, {"step": "Cu* → Cu(s)", "reaction_energy_eV": {"rev-vdW-DF2": -0.4, "r²SCAN+rVV10": -0.4, "optB88-vdW": -0.36, "RPBE": -0.32}}, {"step": "1/2 CuAl2(s) → 1/2 Cu(s) + Al*", "times": "1/3", "reaction_energy_eV": {"rev-vdW-DF2": 0.31, "r²SCAN+rVV10": 0.4, "optB88-vdW": 0.26, "RPBE": 0.27}}, {"step": "Al* + Me-amd* → Al(Me-amd)*", "times": "1/3", "rev-vdW-DF2": [0.28, 0.65, 5.9, 7.1, 8.0], "r²SCAN+rVV10": [0.28, 0.74, 5.0, 6.4, 7.4], "optB88-vdW": [0.24, 0.65, 6.0, 7.2, 8.0], "RPBE": [0.81, 0.86, 3.6, 5.0, 6.1], "bonds_at_the_saddle": "Al–N 2.70 Å", "log10_prefactor": 12.9}, {"step": "Al(Me-amd)* + H* → AlH(Me-amd)*", "times": "1/3", "rev-vdW-DF2": [-0.31, 0.4, 9.1, 10.0, 10.6], "r²SCAN+rVV10": [-0.36, 0.34, 9.7, 10.4, 11.0], "optB88-vdW": [-0.33, 0.46, 8.5, 9.4, 10.1], "RPBE": [-0.36, 0.0, 13.0, 13.1, 13.1], "bonds_at_the_saddle": "Al–H 2.65 Å", "log10_prefactor": 13.5}, {"step": "AlH(Me-amd)* + H* → AlH2(Me-amd)*", "times": "1/3", "rev-vdW-DF2": [-0.3, 0.37, 9.7, 10.4, 10.8], "r²SCAN+rVV10": [-0.65, 0.05, 13.0, 13.1, 13.1], "optB88-vdW": [-0.16, 0.5, 8.3, 9.2, 9.9], "RPBE": [-0.16, 0.51, 8.2, 9.2, 9.8], "bonds_at_the_saddle": "Al–H 2.96 Å", "log10_prefactor": 13.6}, {"step": "AlH2(Me-amd)* → AlH2(Me-amd)(g)", "times": "1/3", "rev-vdW-DF2": [2.18, 2.18, -1.7, 2.3, 5.0], "r²SCAN+rVV10": [2.58, 2.58, -6.0, -1.3, 2.0], "optB88-vdW": [2.18, 2.18, -1.8, 2.2, 5.0], "RPBE": [0.65, 0.65, 13.0, 13.1, 13.1], "log10_prefactor": 21.4}]}, {"dose": "AlI3", "sum": "7/6 Cu(s) + 7/6 [AlI3]2(g) → 7/6 CuAl2(s) + 7 I*", "steps": [{"step": "[AlI3]2(g) → 2 AlI3*", "times": "7/6", "rev-vdW-DF2": [-3.35, 0.0, 3.1, 1.4, 0.2], "r²SCAN+rVV10": [-3.14, 0.0, 4.0, 2.5, 1.1], "optB88-vdW": [-3.52, 0.0, 3.4, 1.7, 0.4], "RPBE": [-1.96, 0.0, -0.9, -1.9, -2.6]}, {"step": "AlI3* → AlI2* + I*", "times": "7/3", "note": "Its lowest proposed path had no saddle. Any further barrier is the height of a pose on that path over the lowest one.", "rev-vdW-DF2": [-0.12, 0.1, 12.6, 12.8, 13.0], "r²SCAN+rVV10": [-0.27, 0.19, 11.6, 12.1, 12.4], "optB88-vdW": [-0.1, 0.13, 12.2, 12.5, 12.8], "RPBE": [-0.01, 0.25, 10.9, 11.5, 11.9], "log10_prefactor": 13.7}, {"step": "AlI2* → AlI* + I*", "times": "7/3", "rev-vdW-DF2": [0.15, 0.27, 9.8, 10.3, 10.6], "r²SCAN+rVV10": [0.1, 0.38, 8.6, 9.3, 9.8], "optB88-vdW": [0.28, 0.34, 9.1, 9.7, 10.2], "RPBE": [0.18, 0.3, 9.5, 10.1, 10.4], "bonds_at_the_saddle": "Al–I 3.37 Å", "log10_prefactor": 12.7}, {"step": "AlI* → Al* + I*", "times": "7/3", "rev-vdW-DF2": [-0.23, 0.07, 11.4, 11.5, 11.6], "r²SCAN+rVV10": [-0.36, 0.15, 10.5, 10.8, 11.0], "optB88-vdW": [-0.2, 0.05, 11.6, 11.7, 11.8], "RPBE": [-0.2, 0.09, 11.2, 11.4, 11.5], "bonds_at_the_saddle": "Al–I 3.58 Å", "log10_prefactor": 12.1}, {"step": "1/2 Cu(s) + Al* → 1/2 CuAl2(s)", "times": "7/3", "reaction_energy_eV": {"rev-vdW-DF2": -0.31, "r²SCAN+rVV10": -0.4, "optB88-vdW": -0.26, "RPBE": -0.27}}]}, {"dose": "H2", "sum": "7/2 H2(g) + 7 I* → 7 HI(g)", "steps": [{"step": "H2(g) → H2*", "times": "7/2", "rev-vdW-DF2": [-0.05, 0.0, 5.8, 5.7, 5.7], "r²SCAN+rVV10": [-0.05, 0.0, 5.8, 5.7, 5.7], "optB88-vdW": [-0.06, 0.0, 5.8, 5.7, 5.7], "RPBE": [0.01, 0.01, 5.8, 5.7, 5.7]}, {"step": "H2* → 2 H*", "times": "7/2", "rev-vdW-DF2": [-0.13, 0.63, 3.9, 4.9, 5.5], "r²SCAN+rVV10": [-0.1, 0.56, 4.7, 5.5, 6.0], "optB88-vdW": [-0.22, 0.68, 3.5, 4.5, 5.2], "RPBE": [-0.07, 0.73, 2.8, 4.0, 4.7], "bonds_at_the_saddle": "H–H 1.10 Å", "log10_prefactor": 10.4}, {"step": "H* + I* → HI*", "times": "7", "rev-vdW-DF2": [1.47, 1.53, -2.6, 0.1, 2.0], "r²SCAN+rVV10": [1.65, 1.68, -4.3, -1.3, 0.9], "optB88-vdW": [1.53, 1.6, -3.4, -0.5, 1.5], "RPBE": [1.38, 1.52, -2.6, 0.1, 2.1], "bonds_at_the_saddle": "I–H 1.79 Å", "log10_prefactor": 13.5}, {"step": "HI* → HI(g)", "times": "7", "rev-vdW-DF2": [0.33, 0.33, 11.4, 11.9, 12.2], "r²SCAN+rVV10": [0.31, 0.31, 11.7, 12.1, 12.4], "optB88-vdW": [0.36, 0.36, 11.1, 11.6, 12.0], "RPBE": [0.0, 0.0, 13.0, 13.1, 13.1], "log10_prefactor": 14.8}]}]}, "competing_reactions": {"fastest_steps_of_each_reactant_and_ligand": {"Cu(Me-amd)*": [{"step": "Cu(Me-amd)* → Cu* + Me-amd*", "values": "as above"}, {"step": "Cu(Me-amd)* → Cu(CH3NC(CH3)NCH2)* + H*", "rev-vdW-DF2": [0.19, 0.68, 5.5, 6.4, 7.1], "r²SCAN+rVV10": [0.27, 0.56, 6.8, 7.5, 8.0], "optB88-vdW": [0.12, 0.64, 6.0, 6.9, 7.5], "RPBE": [0.26, 1.3, -1.1, 1.0, 2.5], "bonds_at_the_saddle": "C–H 1.77 Å", "log10_prefactor": 12.4}, {"step": "Cu(Me-amd)* + H* → Cu* + HMe-amd*", "note": "Its top isn't a converged saddle, but is held where a learned potential's was.", "rev-vdW-DF2": [-0.16, 1.1, 0.4, 2.5, 3.9], "r²SCAN+rVV10": [-0.4, 0.97, 1.9, 3.6, 4.9], "optB88-vdW": [-0.16, 1.2, -0.6, 1.6, 3.2], "RPBE": [0.34, 1.34, -2.1, 0.3, 2.1], "log10_prefactor": 12.1}, {"step": "Cu(Me-amd)* → Cu(Me-amd)(g)", "rev-vdW-DF2": [4.42, 4.42, -26.7, -18.7, -13.2], "r²SCAN+rVV10": [4.83, 4.83, -31.0, -22.3, -16.2], "optB88-vdW": [4.48, 4.48, -27.3, -19.3, -13.6], "RPBE": [3.41, 3.41, -15.9, -9.8, -5.6], "log10_prefactor": 20.2}], "AlI3*": [{"step": "AlI3* → AlI2* + I*", "values": "as above"}, {"step": "AlI3* → AlI3(g)", "rev-vdW-DF2": [2.18, 2.18, -5.3, -1.5, 1.2], "r²SCAN+rVV10": [2.13, 2.13, -4.9, -1.1, 1.5], "optB88-vdW": [2.28, 2.28, -6.4, -2.3, 0.4], "RPBE": [1.3, 1.3, 4.1, 6.3, 7.8], "log10_prefactor": 17.7}], "H2*": [{"step": "H2* → H2(g)", "rev-vdW-DF2": [0.05, 0.05, 11.3, 11.2, 11.2], "r²SCAN+rVV10": [0.05, 0.05, 11.3, 11.3, 11.2], "optB88-vdW": [0.06, 0.06, 11.2, 11.1, 11.1], "RPBE": [-0.01, 0.0, 12.0, 11.8, 11.6], "log10_prefactor": 11.7}, {"step": "H2* → 2 H*", "values": "as above"}], "Me-amd*": [{"step": "Me-amd* → CH3CNCH3* + CH3N*", "values": "as above"}, {"step": "Me-amd* → CH3NC(CH3)NCH2* + H*", "rev-vdW-DF2": [0.19, 1.07, 2.4, 4.0, 5.2], "r²SCAN+rVV10": [0.15, 1.11, 2.0, 3.7, 4.9], "optB88-vdW": [0.15, 1.05, 2.6, 4.2, 5.4], "RPBE": [0.39, 1.48, -2.0, 0.4, 2.1], "bonds_at_the_saddle": "C–H 1.75 Å", "log10_prefactor": 13.5}]}, "the_precursor_alone": {"about": "One dose and purge of the precursor on the clean face at 400 °C, in rev-vdW-DF2's simulation.", "gases_given_off_less_taken_up_per_nm2": {"H2(g)": 30, "HCN(g)": 18, "C2H2(g)": 17, "[Cu(Me-amd)]2(g)": -9.7, "CH3CHNCH3(g)": 8.1, "CH2NH(g)": 1.7, "CH3NC(CH3)NCH2(g)": 0.042}, "left_on_each_nm2": {"N*": 11, "Cu*": 2.0, "Al(Me-amd)*": 0.14}, "one_of_its_routes": "4/7 CuAl2(s) + [Cu(Me-amd)]2(g) → 2/7 Cu9Al4(s) + 2 CH3CHNCH3(g) + 2 HCN(g) + H2(g)", "steps": [{"step": "[Cu(Me-amd)]2(g) → 2 Cu(Me-amd)*", "values": "as above"}, {"step": "Cu(Me-amd)* → Cu* + Me-amd*", "times": "2", "values": "as above"}, {"step": "Me-amd* → CH3CNCH3* + CH3N*", "times": "2", "values": "as above"}, {"step": "CH3N* → CH2N* + H*", "times": "2", "values": "as above"}, {"step": "CH2N* → HCN* + H*", "times": "2", "values": "as above"}, {"step": "CH3CNCH3* + H* → CH3CHNCH3*", "times": "2", "values": "as above"}, {"step": "CH3CHNCH3* → CH3CHNCH3(g)", "times": "2", "values": "as above"}, {"step": "HCN* → HCN(g)", "times": "2", "values": "as above"}, {"step": "2 H* → H2*", "rev-vdW-DF2": [0.13, 0.76, 5.3, 6.6, 7.6], "r²SCAN+rVV10": [0.1, 0.66, 6.5, 7.6, 8.4], "optB88-vdW": [0.22, 0.9, 3.9, 5.5, 6.6], "RPBE": [0.07, 0.81, 4.8, 6.2, 7.2], "bonds_at_the_saddle": "H–H 1.10 Å", "log10_prefactor": 13.3}, {"step": "H2* → H2(g)", "values": "as above"}, {"step": "Cu* → Cu(s)", "times": "2", "values": "as above"}, {"step": "9/14 CuAl2(s) → 1/14 Cu9Al4(s) + Al*", "times": "8/9", "reaction_energy_eV": {"rev-vdW-DF2": 0.19, "r²SCAN+rVV10": 0.25, "optB88-vdW": 0.14, "RPBE": 0.15}}, {"step": "9/4 Cu(s) + Al* → 1/4 Cu9Al4(s)", "times": "8/9", "reaction_energy_eV": {"rev-vdW-DF2": -0.75, "r²SCAN+rVV10": -0.91, "optB88-vdW": -0.67, "RPBE": -0.72}}]}, "by_thermodynamics": {"about": "Each reactant's most favourable overall reaction by itself or with the film, whatever its rate, among the calculated solids and this network's gases, by rev-vdW-DF2's free energy at 300 °C.", "[Cu(Me-amd)]2": {"reaction": "50/3 CuAl2(s) + [Cu(Me-amd)]2(g) → 8/3 Al4C3(s) + 56/3 CuAl(s) + 4 AlN(s) + 9 H2(g)", "electronic energy, and free energy at 200, 300 and 400 °C with each gas at 1 bar, in eV": {"rev-vdW-DF2": [-14.93, -20.02, -20.63, -21.26], "r²SCAN+rVV10": [-17.41, -22.5, -23.11, -23.74], "optB88-vdW": [-17.39, -22.48, -23.1, -23.72], "RPBE": [-9.84, -14.93, -15.54, -16.17]}, "agreement": "The functionals agree on the sign at 300 °C, where they differ by up to 7.57 eV, or 37% of its mean size."}, "AlI3": "none", "H2": "none"}, "decomposition_in_the_gas": {"method": "Single points in Gaussian bases in our DFT code, on PBE0-D3(BJ) structures, for the single steps that a search with the learned potential OrbMol-v2 found likeliest. Saddles have transition-state theory's rates, and bonds that break without one a ceiling, from rejoining at every collision. The rates are for 10 Pa of the vapour in 100 Pa of N2, and are forward ones alone, so less is lost where the products rejoin. Surfaces, chains and routes of several steps aren't counted, and can be far faster. Against 5 measured rates of silanes' and aluminium alkyls' eliminations at high pressure, the rates were off by a mean factor of 18.1 in ωB97M-V, 19.8 in PBE0-D3(BJ) and 86.0 in r²SCAN-D4. As free-energy barriers, in ωB97M-V, 8 differences between them of over 0.2 eV (0.68 on average) were 29% off, and 100% had the right sign. So ωB97M-V missed our pass mark (tenfold, with differences under 50% off and 85% right in sign). No transition metal's rate was checked, nor the slowing at low pressure. These rates aren't in the simulation.", "[Cu(Me-amd)]2": {"fastest_at_400_°C": "Cu(Me-amd) → CuH + CH3NC(CH3)NCH2", "doubts": ["These are the rates of the route through single Cu(Me-amd) alone, and neither the vapour's rate nor a ceiling on it: at 300 °C it's mostly oligomers, which may decompose far faster by themselves."], "log10 of the calculated channels' forward rate per second at 200, 300 and 400 °C": {"ωB97M-V": [-14.0, -7.5, -3.3], "PBE0-D3(BJ)": [-16.1, -9.0, -4.3], "r²SCAN-D4": [-18.1, -10.8, -6.0], "ωB97M(2)": [-18.1, -10.6, -5.7], "CCSD(T)": [-17.8, -10.3, -5.5]}, "notes_on_the_results": {"doubts": ["The splitting of Cu2(Me-amd)2 isn't counted as decomposition. In ωB97M-V, under 0.1% of the formula units in 10 Pa are single Cu(Me-amd) at 100 °C, and under 0.1% at 400 °C. The total lacks their reactions with each other, and the oligomers' own channels."]}}, "AlI3": {"fastest_at_400_°C": "AlI3 → AlI2 + I", "log10 of a ceiling on the calculated channels' forward rate per second at 200, 300 and 400 °C": {"ωB97M-V": [-21.0, -15.3, -11.3], "PBE0-D3(BJ)": [-20.9, -15.2, -11.2], "r²SCAN-D4": [-20.4, -14.8, -10.9], "ωB97M(2)": [-22.0, -16.1, -12.0], "CCSD(T)": [-21.9, -16.1, -12.0]}, "notes_on_the_results": {"doubts": ["The splitting of Al2I6 isn't counted as decomposition. In ωB97M-V, 14.1% of the formula units in 10 Pa are single AlI3 at 100 °C, and 100% at 400 °C. The total lacks their reactions with each other, and the oligomers' own channels."]}}, "H2": {"fastest_at_400_°C": "H2 → 2 H", "log10 of a ceiling on the calculated channels' forward rate per second at 200, 300 and 400 °C": {"ωB97M-V": [-39.8, -31.6, -25.8], "PBE0-D3(BJ)": [-38.0, -30.1, -24.5], "r²SCAN-D4": [-39.4, -31.3, -25.6], "ωB97M(2)": [-39.8, -31.6, -25.8], "CCSD(T)": [-40.2, -31.9, -26.1]}}}}, "simulated_growth": {"about": "Simulated every 25 °C. Growth is the metal's atoms a nm² in the last cycle, and counts from 0.15. It's unlimited, as in chemical vapour deposition, if it's over 30 or if a dose of the precursor by itself still deposits over a quarter as much after 200 to 1,900 s of it, on the shared steps, which lack any traps or routes that this cycle's add. That deposit may then still be changing, by tenfold or more. What one reactant deposits otherwise is named at about that share, and etching is a net loss of the metal. Such rates assume an endless supply of gas. Self-limited growth needn't be saturated, since the cycle may clear the residues that stop a reactant by itself. A window is where growth is self-limited, the metal's share of the deposit is within 9 at.% of the film's, the precursor doesn't go on depositing with its residues, and no foreign solid is named. One is named only if it's favoured at the end of every dose (in unlimited growth, of the precursor's), among the elements and the incomplete set of compounds, nearly all binary, that were calculated. The face also has to hold over one atom a nm² of each of its foreign elements, even if only in whole ligands, so a solid may be favoured within a window too. Of several, the one that gains most for each of its atoms is named, though another may be more stable. Where the cycles swing, and no solid passes that test in all of them, one that passes it in over half of them is named. Here the precursor by itself gets up to 2,900 s, which end in up to 600 doses of 2 s. All four functionals put every checked deposition from a halide, a carbonyl or RuO4 too far uphill, by about half of its enthalpy's mean size, so a lack of growth, or etching, may be false even where they agree.", "doubt": "Any metal from the precursor by itself grows at this compound face's rates, though it would soon cover the face, so such growth may be false. As the precursor lands, a ligand already lets go of much of its hold on the metal, so its binding includes that, and its first barriers aren't those of the whole molecule. Whether a search finds such a form is partly chance, and can make similar precursors' binding differ by over 2 eV. The precursor's carbon has no sink in the model's main runs, so any that stays shuts the face, and limits the growth by assumption. A lack of deposition by the precursor alone, or a window's upper end, is therefore no sign that it's stable. In the other limit, if its carbon can also become graphite with no barrier, which may be too easy, the precursor alone first goes on depositing at 625 °C in rev-vdW-DF2. Only bare C atoms and chains become graphite, so any other fragments can jam the face, and delay that by over 100 K. At 175 to 200 °C in optB88-vdW the cycles don't settle, but swing, and their mean is given. Such swings need the model's uniform layer, and may not be real. Up to 400 °C the film is etched as CuI in only some functionals (350 to 400 °C in RPBE), so that may be their error. At 350 °C that gas's vapour pressure is about 1e-5 Pa in rev-vdW-DF2, 1e-9 Pa in r²SCAN+rVV10, 1e-6 Pa in optB88-vdW and 1e2 Pa in RPBE. Near or below the simulated amounts of Cu*, I* and N*, DFT's layers rebuild the face or react, so their saturation is unsure, and a real face may go on reacting.", "rev-vdW-DF2": {"outcomes": {"50 to 100 °C": "no growth of CuAl2, with solid AlN favoured", "125 to 250 °C": "no growth of CuAl2, with solid C favoured", "275 to 375 °C": "no growth of CuAl2, with solid AlN favoured", "400 to 450 °C": "no growth of CuAl2", "475 to 525 °C": "etching", "550 to 650 °C": "etching; a dose converts or removes nearly all of the main solid within reach, so the amounts may depend on that assumed depth"}, "°C": [100, 150, 200, 250, 300, 350, 400], "Cu in a cycle": [0, 0.006, 0, 0.059, 0, 0, 0], "Al in a cycle": [0, 0, 0, 0, 0, -0.03, 0], "Cu from the precursor alone, with no sink for its carbon": [0, 0, 0, 0.0062, 0, 0, 0], "Cu from the precursor alone, if its residues can form solids, and its carbon graphite, with no barrier": [0, 0, 0, 0.0062, 0, 0, 0], "still_changing_in_the_last_cycle": "250 to 275 °C", "where_the_film_loses_almost_only_Al,_which_can't_last": "350 °C", "earlier_cycles_that_did_grow_where_the_last_doesn't,_if_ten_or_more": {"275 °C": 36, "300 °C": 19, "325 °C": 12}, "C left in broken ligands by its first dose": [11, 10, 8.6, 5.1, 4.6, 1.7, 0.026], "at_400_°C_where_the_cycles_give_no_growth": {"left_on_each_nm2": {"N*": 11, "Cu*": 7.0, "I*": 5.0}, "most_limiting_step": "None was confirmed. Making 2 I* → I2(g) ten times faster both ways raises the growth a few cycles later from -0.002 to 0.035, the most of 20 tried that pile up no residue, but that gain fades. Over the last 20 of 200 more cycles the mean growth is -0.00088 with that haste, and -0.0022 without. No other step was followed so long."}}, "r²SCAN+rVV10": {"outcomes": {"50 to 150 °C": "no growth of CuAl2, with solid AlN favoured", "175 to 300 °C": "no growth of CuAl2, with solid C favoured", "325 to 650 °C": "no growth of CuAl2, with solid AlN favoured"}, "°C": [100, 150, 200, 250, 300, 350, 400], "Cu in a cycle": [0, 0, 0, 0, 0.037, 0, 0.0073], "Al in a cycle": [0, 0, 0, 0, 0, 0.0057, 0.011], "Cu from the precursor alone, with no sink for its carbon": [0, 0, 0, 0, 0, 0, 0], "Cu from the precursor alone, if its residues can form solids, and its carbon graphite, with no barrier": [0, 0, 0, 0, 0, 0, 0], "still_changing_in_the_last_cycle": "325 and 400 °C", "earlier_cycles_that_did_grow_where_the_last_doesn't,_if_ten_or_more": {"50 °C": 13, "75 °C": 15, "175 °C": 11, "325 °C": 15, "350 °C": 18, "375 °C": 11}, "C left in broken ligands by its first dose": [12, 12, 9.2, 7.3, 5.0, 4.7, 2.4], "at_400_°C_where_the_cycles_give_no_growth": {"left_on_each_nm2": {"N*": 11, "I*": 5.2, "Cu*": 1.2}, "most_limiting_step": "None was confirmed. Making I* → I(g) ten times faster both ways raises the growth a few cycles later from 0.0074 to 0.054, the most of 6 tried that pile up no residue, but that gain fades. Over the last 20 of 200 more cycles the mean growth is 3.2e-05 with that haste, and 2.9e-05 without. No other step was followed so long."}}, "optB88-vdW": {"outcomes": {"50 to 125 °C": "no growth of CuAl2, with solid AlN favoured", "150 to 250 °C": "no growth of CuAl2, with solid C favoured", "275 to 450 °C": "no growth of CuAl2", "475 to 500 °C": "etching", "525 to 650 °C": "etching; a dose converts or removes nearly all of the main solid within reach, so the amounts may depend on that assumed depth"}, "°C": [100, 150, 200, 250, 300, 350, 400], "Cu in a cycle": [0, 0, -0.0082, 0.067, 0, 0, 0], "Al in a cycle": [0, 0, -0.044, 0, 0, 0, -0.0097], "Cu from the precursor alone, with no sink for its carbon": [0, 0.013, 0, 0.0067, 0, 0, 0], "Cu from the precursor alone, if its residues can form solids, and its carbon graphite, with no barrier": [0, 0.013, 0, 0.0067, 0, 0, 0], "still_changing_in_the_last_cycle": "125 to 150 and 225 to 275 °C", "earlier_cycles_that_did_grow_where_the_last_doesn't,_if_ten_or_more": {"225 °C": 16, "250 °C": 19, "275 °C": 36, "300 °C": 20, "325 °C": 12}, "where_the_layer_swings_from_cycle_to_cycle_so_that_the_last_ones'_mean_is_given": "175 to 200 °C", "C left in broken ligands by its first dose": [10, 11, 8.6, 5.0, 4.5, 1.7, 0.041], "at_400_°C_where_the_cycles_give_no_growth": {"left_on_each_nm2": {"N*": 11, "Cu*": 9.1, "I*": 5.2, "CuI*": 0.06}}}, "RPBE": {"outcomes": {"50 °C": "no growth of CuAl2, with solid AlN favoured", "75 to 300 °C": "no growth of CuAl2, with solid C favoured", "325 °C": "no growth of CuAl2, with solid AlN favoured", "350 °C": "etching, with solid AlN favoured", "375 °C": "etching, with solid AlN favoured; a dose converts or removes nearly all of the main solid within reach, so the amounts may depend on that assumed depth", "400 to 650 °C": "etching; a dose converts or removes nearly all of the main solid within reach, so the amounts may depend on that assumed depth"}, "°C": [100, 150, 200, 250, 300, 350, 400], "Cu in a cycle": [0, 0, -0.025, 0, -0.024, -0.48, -5.0], "Al in a cycle": [0, -0.0051, -0.056, -0.014, -0.049, -0.97, -10], "Cu from the precursor alone, with no sink for its carbon": [0, 0, 0, 0, 0, 0, 0], "Cu from the precursor alone, if its residues can form solids, and its carbon graphite, with no barrier": [0, 0, 0, 0, 0, 0, 0], "still_changing_in_the_last_cycle": "200 and 250 °C", "where_the_film_loses_almost_only_Al,_which_can't_last": "275 °C", "earlier_cycles_that_did_grow_where_the_last_doesn't,_if_ten_or_more": {"75 °C": 11, "100 °C": 19, "125 °C": 12}, "C left in broken ligands by its first dose": [11, 10, 6.0, 5.0, 4.8, 3.8, 2.7], "at_325_°C_where_the_cycles_give_no_growth": {"left_on_each_nm2": {"Cu*": 11, "N*": 9.2, "CH*": 0.83, "CuI*": 0.81}}}, "rev-vdW-DF2, if every adsorbate crowds every other": {"50 to 125 °C": "no growth of CuAl2, with solid AlN favoured", "150 to 200 °C": "no growth of CuAl2, with solid C favoured", "225 to 650 °C": "no growth of CuAl2, with solid AlN favoured"}, "rev-vdW-DF2, if a metal atom can join or leave the film with one halogen, as at a kink": {"50 to 100 °C": "no growth of CuAl2, with solid AlN favoured", "125 to 250 °C": "no growth of CuAl2, with solid C favoured", "275 to 375 °C": "no growth of CuAl2, with solid AlN favoured", "400 to 450 °C": "no growth of CuAl2", "475 to 525 °C": "etching", "550 to 650 °C": "etching; a dose converts or removes nearly all of the main solid within reach, so the amounts may depend on that assumed depth"}}, "one_simulated_cycle": {"about": "Cycle 100 of rev-vdW-DF2's simulation at 400 °C, on each nm². Only the largest amounts are given.", "doses": [{"dose": "[Cu(Me-amd)]2", "gases_given_off_less_taken_up": {}, "left_after_its_purge": {"N*": 11, "Cu*": 7.0, "I*": 5.0}, "change_in_solids": {}}, {"dose": "AlI3", "gases_given_off_less_taken_up": {"AlI(g)": 0.98, "AlI3(g)": -0.98, "I2(g)": 0.55, "I(g)": 0.078}, "left_after_its_purge": {"N*": 11, "Cu*": 7.0, "I*": 5.8}, "change_in_solids": {"Cu(s)": 0.031}}, {"dose": "H2", "gases_given_off_less_taken_up": {"HI(g)": 0.77, "H2(g)": -0.38}, "left_after_its_purge": {"N*": 11, "Cu*": 7.0, "I*": 5.0}, "change_in_solids": {"Cu(s)": -0.024}}]}, "simulated_window_up_to_400_°C": {"rev-vdW-DF2": "none", "r²SCAN+rVV10": "none", "optB88-vdW": "none", "RPBE": "none", "agreement": "No functional has one.", "rev-vdW-DF2, if every adsorbate crowds every other": "none", "rev-vdW-DF2, if the steps whose tops weren't found have no barrier": "none", "rev-vdW-DF2, if a metal atom can join or leave the film with one halogen, as at a kink": "none"}}